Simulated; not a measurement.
{"formula": "V4C3", "space_group": "Cmmm", "property": "optical response and colour of a metal", "method": {"name": "r²SCAN", "program": "dft", "known_error": "In our tests on 21 metals, its reflectance near 633 nm missed the measured one by 4 percentage points in the median, but by 19 to 28 in copper, TiN and AuAl₂, and in an earlier test by 38 in VN."}, "notes": ["The spectrum is that of independent particles, without local fields or spin–orbit coupling. The free electrons' damping isn't calculated, but taken as 0.1 eV. The transitions between bands are smeared by 0.1 eV, and their lifetimes, which would smooth peaks and dips, are left out.", "A reflectance is a flat surface's at normal incidence, and the colour is that of its mirror reflection in daylight. They and ε are means over polarisations. The film is free-standing and has that mean ε, and the sunlight is AM1.5G. The sphere is far smaller than the wavelength, and a value for a range is a mean over photon energy. The dip is the lowest clear local minimum from 390 to 750 nm, and its place is only rough.", "The lowest plasmon is taken as the first energy at which ε₁ rises through zero with an ε₂ under 2, or under 5 if that zero is sharp. The strongest peak of energy loss can lie far higher. Over 8 eV ε₁ often grazes zero, so the plasmon can be many eV wide, and another zero could have counted. Its energy hasn't been tested against measurement."], "structure": {"cell": {"a": 5.757, "b": 8.237, "c": 2.911}, "sites": [["V", "4g", 0.2581, 0, 0], ["V", "4j", 0, 0.2578, 0.5], ["C", "2c", 0.5, 0, 0.5], ["C", "4e", 0.25, 0.25, 0]], "relaxed_in": "r²SCAN", "starting_structure": "a calculated one from the Alexandria database"}, "values": {"unscreened_plasma_energy_of_free_electrons_eV": 3.88, "least_unscreened_plasma_energy_over_polarisations_eV": 3.07, "polarisation_of_plasmon_and_onset": "along c", "lowest_plasmon_eV": 13.0, "interband_onset_eV": null, "reflectance_percent": {"450 nm": 50, "550 nm": 56, "633 nm": 55, "650 nm": 55}, "permittivity_at_633_nm": {"ε1": 3.4, "ε2": 25}, "dip_in_reflectance": {"wavelength_nm": 400, "reflectance_percent": 43}, "interband_ε2": {"0.5 eV": 63, "0.75 eV": 47, "1 eV": 31, "1.25 eV": 29, "1.5 eV": 29, "2 eV": 25, "3 eV": 13, "5 eV": 11}, "colour_CIELAB": {"L*": 79, "a*": -1, "b*": 6, "C*": 6}, "sunlight_absorbed_by_an_opaque_piece_percent": 42, "daylight_through_a_10_nm_film_percent": 20, "width_of_hyperbolic_range_eV": 0.0, "absorption_of_a_small_sphere_in_water_um2_per_um3": {"400 to 700 nm": 14, "700 to 1350 nm": 4.8}, "mean_interband_ε2_from_800_to_2500_nm": 37}, "ground_state": {"method": "r²SCAN", "program": "dft", "energy_above_hull_meV_per_atom": 64, "magnetic_order": "none"}, "notes_on_the_results": {"notes": ["The free electrons' plasma energy is 3.88 eV (3.7 along a, 3.1 along b and 4.7 along c). The plasmon is given for light polarised along c, where the crystal conducts best. That polarisation's ε₁ first rises through zero at 1.26 eV, but with an ε₂ of 29 that is too damped to count as a plasmon. The lowest zero that is sharp, or has little loss, is the plasmon at 13.00 eV.", "For light polarised along c, the ε₂ of the transitions between bands is already over 1 at 0.3 eV, the lowest energy that is looked at, so no onset is given. A clear window, in which it stays under 1 just above the plasmon, is looked for only where the plasmon lies under 5 eV.", "At 633 nm, depending on the polarisation, it reflects 57% along a, 54% along b and 54% along c, a contrast of 3 points.", "The absorption of a small sphere of it in water has no strong, clear peak between 0.5 and 5 eV, but rises to 39 μm² per μm³ by 5 eV. The sphere's plasmon needs ε₁ near −3.5 and a small ε₂.", "From 3.88 eV to 4.97 eV, ε₁ is negative for one polarisation and positive for another, and that is the widest of several such stretches. But to count as hyperbolic it has to be larger in size than ε₂ in both, and no such range is 0.05 eV wide. Within that stretch it comes nearest at 4.15 eV, where ε is 2.1 + 14i along a, 1.1 + 13i along b and −2.1 + 14i along c."]}, "run_times": {"this_property": ["r²SCAN single point with independent-particle optics (7 atoms, 864 k-points, 45 empty bands): 8.1 min on 4 vCPUs (AMD EPYC)."]}}